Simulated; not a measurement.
{"formula": "FeCo2Zn", "space_group": "P4/mmm", "property": "Bader charges", "method": {"name": "r²SCAN, with Bader's analysis of the density", "program": "our DFT code", "known_error": "In our tests on over 100 crystals, our DFT code's and VASP's mean charges of an element differed by 0.01 e in the median, and by about 0.3 e at most, in perchlorates, where our DFT code's match a calculation with all the electrons."}, "notes": ["A Bader charge is not an oxidation state: in a salt it's usually smaller, and in an alloy it also counts how the atoms share the space.", "Our own script averages the atoms' charges, and gives any maximum of the density on a bond between two like atoms of a non-metal or metalloid to those atoms.", "Electrons between the atoms, as in an electride, count as an atom's unless the density has a maximum there.", "The remaining notes are on the crystal's structure and ground state.", "r²SCAN puts the magnetic metals Cr, Fe and Co too low in energy beside many of their compounds, so one that has been made can seem unstable, most of all where that element is among its competing phases.", "r²SCAN can give a metal moments that are too large, or that the real one lacks, and can choose the wrong order."], "structure": {"cell": {"a": 2.856, "c": 5.672}, "sites": [["Fe", "1a", 0, 0, 0], ["Co", "2h", 0.5, 0.5, 0.2391], ["Zn", "1b", 0, 0, 0.5]], "relaxed_in": "r²SCAN", "starting_structure": "a calculated one from the Alexandria database"}, "values": {"mean_charges_e": {"Fe": 0.31, "Co": -0.19, "Zn": 0.07}, "mean_basin_volumes_Å3": {"Fe": 10.7, "Co": 11.9, "Zn": 11.7}}, "ground_state": {"method": "r²SCAN", "program": "our DFT code", "energy_above_hull_meV_per_atom": 57, "magnetic_order": "antiferromagnetic"}, "run_times": {"this_property": ["Our DFT code, r²SCAN single point with Bader charges (8 atoms, 2,312 k-points, spin-polarised): 17 s on 16 vCPUs (AMD EPYC)."]}}